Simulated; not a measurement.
{"formula": "RbPbLaBr6", "space_group": "P-31c", "property": "relaxed structure and formation energy", "method": {"name": "r²SCAN+rVV10", "program": "dft"}, "notes": ["A learned potential took the relaxation's first steps, and DFT finished it. No distortion of lower symmetry was looked for, except any that an order of spins or orbitals brings, so the crystal may be unstable against one.", "The values with spin–orbit coupling rest on a further run, with no atom moved. All the others leave it out. In our tests on four compounds of Pb, formation energies lay 0.12 eV per atom below measured enthalpies on average without the coupling, and 0.03 below with it.", "The hull is built from a list of measured and predicted phases of these elements, in the same method. Most of those were relaxed by a learned potential and then loosely by DFT, which in a few left the potential's cell as it was.", "Without spin–orbit coupling, which lowers free atoms of Tl, Pb, Bi and Po, the cohesive energy is too high.", "The formation energy is relative to bcc Rb, fcc Pb, double hcp La and solid Br₂.", "Our list of phases has no other structure of this formula, so none was compared.", "Without spin–orbit coupling, the gap in r²SCAN+rVV10 of a halide of Tl or Pb is typically about 10% too narrow.", "With spin–orbit coupling a gap in r²SCAN+rVV10 is usually too narrow, so it needn't be nearer the real one than the gap without."], "structure": {"cell": {"a": 7.771, "c": 13.862}, "sites": [["Rb", "2b", 0, 0, 0], ["Pb", "2c", "1/3", "2/3", 0.25], ["La", "2d", "2/3", "1/3", 0.25], ["Br", "12i", 0.0072, 0.3747, 0.628]], "relaxed_in": "r²SCAN+rVV10", "before_relaxation": {"source": "a calculated one from the Alexandria database", "space_group": "P-31c", "cell": {"a": 7.848, "c": 14.85}, "sites": [["Rb", "2b", 0, 0, 0], ["Pb", "2c", "1/3", "2/3", 0.25], ["La", "2d", "2/3", "1/3", 0.25], ["Br", "12i", 0.0096, 0.3752, 0.6356]]}}, "values": {"formation_energy_eV_per_atom": -1.769, "energy_above_hull_meV_per_atom": 74, "cohesive_energy_eV_per_atom": 3.66, "band_gap_eV": 4.1, "gap_is_direct": true, "least_direct_gap_eV": 4.1, "density_g_per_cm3": 4.17, "volume_Å3_per_atom": 40.28, "magnetic_order": "none", "formation_energy_with_spin_orbit_eV_per_atom": -1.736, "band_gap_with_spin_orbit_eV": 3.67, "least_direct_gap_with_spin_orbit_eV": 3.67, "dimensions_of_bonding": 3, "is_polar": false, "nearest_neighbours_Å": {"La–Br": 2.95, "Pb–Br": 3.02, "Rb–Br": 3.39}, "neighbours": {"Rb": "6 Br at 3.39 Å [RbBr₆ octahedron, angles 85 to 95°]", "Pb": "6 Br at 3.02 Å [PbBr₆ octahedron, angles 81 to 96°]", "La": "6 Br at 2.95 Å [LaBr₆ octahedron, angles 84 to 96°]", "Br": "1 La at 2.95 Å, 1 Pb at 3.02 Å and 1 Rb at 3.39 Å"}, "lowest_mixture_of_other_formulas": [{"formula": "RbPb2Br5", "space_group": "I4/mcm", "share_of_atoms": 0.444, "formation_energy_eV_per_atom": -1.324, "structure_is_from": "the Materials Project"}, {"formula": "LaBr3", "space_group": "P6_3/m", "share_of_atoms": 0.333, "formation_energy_eV_per_atom": -2.301, "structure_is_from": "the Materials Project"}, {"formula": "Rb2LaBr5", "space_group": "Pnma", "share_of_atoms": 0.222, "formation_energy_eV_per_atom": -2.195, "structure_is_from": "the Materials Project"}], "energy_above_that_mixture_meV_per_atom": 74}, "notes_on_the_results": {"notes": ["Through its 6 Br, Pb shares edges with 3 La. Through its 6 Br, La shares edges with 3 Pb. That count leaves out Rb.", "No moments survive from a start with parallel spins.", "The band gap is direct, at a point near k = (0.27, 0.2, 0). The conduction bands are as low at a point near k = (0.63, −0.27, 0.17), to within 0.01 eV. Here k is in the reciprocal axes of the conventional cell."], "on_the_method": {"known_error": "On compounds with a large volume per atom in our tests, it missed measured formation enthalpies by 0.06 eV per atom and volumes by 1.7% on average. Its competing phases and elements may have used any of our builds. Put on one zero, their energies agreed within 0.13 meV per atom in nine of ten, but about one magnetic run in fifty ended in another state."}}, "run_times": {"relaxation_and_ground_state": ["The learned potential PET-MAD, first guess at the structure, which DFT may not use (18 atoms): 13 s on 4 vCPUs (Intel Xeon).", "r²SCAN+rVV10 single point, 2 runs (18 atoms): 12 s (12 k-points) and 19 s (18 k-points, spin-polarised) on 4 vCPUs (AMD EPYC).", "r²SCAN+rVV10 relaxation, 2 runs (18 atoms): 9 s (75 k-points, 2 steps) and 12 s (18 k-points, 7 steps) on 16 vCPUs.", "r²SCAN+rVV10 single point with band energies, 2 runs (18 atoms, 18 k-points): 13 s (bands at 30 k-points) and 18 s (bands at 35 k-points) on 16 vCPUs.", "r²SCAN+rVV10+SOC single point with band energies, 2 runs (18 atoms, 12 k-points): 12 s (bands at 8 k-points) and 21 s (with a search for the band edges over many further k-points) on 16 vCPUs (AMD EPYC).", "Together these used 26 vCPU-minutes."]}}